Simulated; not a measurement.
{"material": "amorphous Hf₇₇Si₁₅Zr₈ oxynitride with 42% N", "nominal_atomic_percent": {"Hf": 29.02, "N": 26.17, "O": 36.14, "Si": 5.65, "Zr": 3.02}, "how_its_cells_were_made": "The learned potential PET-MAD-S 1.6 cooled 6 melts of about 100 atoms (starting temperature 4200 to 4500 K) at 93 to 99 K/ps, with its pressure corrected to DFT's, to 45% of their starting temperature, and then to 300 K in a few ps. VASP, in r²SCAN+rVV10 without spin, then relaxed each glass's atoms and volume at 0 K. Springs kept the hot anions from pairing. So fast a quench leaves more disorder than a real glass has, and the composition may really crystallise or unmix.", "cell": "Number 2 of 6. One cell's values scatter about the glass's.", "atoms_in_the_cell": {"Hf": 29, "N": 26, "O": 35, "Si": 5, "Zr": 3}, "structure": {"method": "A learned potential's quench, last relaxed in r²SCAN+rVV10 by our DFT code.", "cubic_cell_side_angstrom": 10.81, "positions_angstrom": {"Hf": [[8.09, 1.37, 1.35], [2.59, 6.69, 5.5], [10.11, 5.88, 4.03], [0.1, 7.96, 0.72], [0.72, 9.07, 4.41], [7.42, 3.77, 3.63], [0.64, 3.11, 8.74], [8.65, 4.08, 6.66], [7.84, 7.75, 9.9], [4.13, 4.27, 3.6], [3.35, 1.06, 8.5], [2.68, 8.92, 10.11], [1.9, 2.98, 5.81], [3.37, 0.55, 1.27], [1.84, 9.49, 7.16], [6.97, 0.21, 8.77], [6.71, 0.15, 3.9], [5.26, 2.55, 6.31], [5.22, 8.57, 1.7], [8.44, 8.39, 2.72], [5.95, 6.81, 4.4], [10.52, 10.46, 9.58], [9.82, 0.96, 6.23], [5.17, 7.9, 7.95], [3.04, 5.04, 8.37], [0.26, 0.32, 1.89], [8.4, 7.5, 6.13], [9.62, 5.09, 0.72], [10.81, 6.83, 8.12]], "N": [[6.32, 7.58, 6.28], [7.99, 10.42, 2.33], [1.06, 5.1, 8.29], [3.06, 4.62, 10.54], [1.35, 10.14, 0.44], [5.94, 4.95, 3.02], [4.16, 9.71, 0.46], [2.75, 8.97, 5.33], [3.68, 1.78, 10.4], [4.85, 6.69, 0.9], [0.2, 4.28, 2.69], [3.72, 2.7, 4.89], [0.37, 2.0, 4.84], [0.82, 8.73, 8.93], [10.07, 2.77, 7.31], [6.49, 9.09, 9.02], [4.25, 5.79, 4.88], [3.51, 9.7, 8.38], [7.99, 6.33, 4.17], [6.94, 3.32, 5.6], [2.58, 2.99, 7.81], [9.59, 5.88, 6.37], [8.01, 5.79, 10.57], [5.72, 3.98, 10.41], [2.11, 7.22, 0.91], [9.79, 6.75, 2.05]], "O": [[9.84, 0.86, 0.3], [7.6, 4.18, 8.31], [1.73, 10.57, 3.42], [0.21, 3.67, 10.71], [3.42, 7.02, 9.52], [9.73, 1.84, 2.67], [8.19, 3.83, 1.64], [4.6, 0.04, 2.88], [3.48, 6.69, 7.23], [7.13, 7.9, 1.18], [9.35, 8.97, 10.63], [5.38, 1.29, 7.99], [5.01, 4.15, 7.79], [6.04, 6.31, 8.87], [2.57, 0.65, 6.47], [8.98, 0.17, 8.2], [5.33, 0.55, 5.42], [1.32, 7.16, 3.66], [1.66, 1.8, 1.8], [8.9, 7.7, 8.14], [6.8, 1.94, 2.96], [6.4, 8.74, 3.59], [8.21, 0.44, 5.25], [0.18, 10.19, 6.05], [7.06, 0.97, 10.51], [3.81, 7.82, 3.05], [0.87, 7.68, 6.43], [9.57, 8.29, 4.63], [1.55, 4.89, 5.3], [1.08, 0.92, 8.77], [2.73, 5.31, 2.5], [9.34, 3.9, 4.49], [10.55, 6.47, 10.24], [10.5, 9.24, 2.5], [3.95, 3.14, 1.72]], "Si": [[4.24, 3.31, 0.08], [6.17, 4.65, 8.87], [3.42, 6.27, 0.17], [2.55, 6.94, 2.53], [10.46, 2.93, 3.64]], "Zr": [[3.45, 0.03, 4.72], [1.68, 3.72, 1.35], [6.47, 5.38, 0.98]]}}, "density": {"method": "The volume that VASP's r²SCAN+rVV10 gave after the learned potential's quench.", "known_error": "It was 4% from the measured density (root mean square) in 45 oxide glasses and dense films.", "g_per_cm3": 8.56}, "thermal_conductivity": {"method": "Calculated by the harmonic theory of Allen and Feldman, in r²SCAN+rVV10 without spin, by our plane-wave PAW DFT code. That relaxed the cell's atoms again at its volume, to 0.003 eV/Å, and found its force constants by perturbation theory, at 500 eV and Γ. They were interpolated to 4×4×4 wavevectors, with the long-ranged forces of the Born charges. A mode's diffusivity sums its couplings to the others by the heat flux, and we gave that sum's delta function a Gaussian's standard deviation of 1.2 meV, which is four spacings of the lower half of the modes. The modes have Bose–Einstein statistics, and the structure is frozen at every temperature. Anharmonicity, the long free paths of sound waves, any electrons' heat and a film's interfaces are left out.", "known_error": "It usually reads low, and it failed its check on films. For about 55 bulk oxide glasses at room temperature, it gave a median 0.8 of the measured value, and 0.65 to 1.1 for eight in ten. About a quarter of those were measured as diffusivities, which we multiplied by our own heat capacities. For 19 oxide and nitride films the median was 0.8 too, but that range was 0.5 to 1.6, and it predicted the changes between one laboratory's films no better than assuming none. In–Zn and In–Ga–Zn oxides read 0.45 to 0.75, and no oxide of Hf or Zr could be checked. Other temperatures are nearly unchecked, and the cold values can be much lower still, as Si₃N₄'s was at 100 K.", "cautions": ["Some of these results are doubtful; see the notes after them."], "at_300_k_w_per_m_k": 0.757, "along_x_y_and_z_at_300_k_w_per_m_k": [0.762, 0.739, 0.771], "by_temperature_w_per_m_k": {"100 K": 0.39, "150 K": 0.522, "200 K": 0.624, "250 K": 0.701, "300 K": 0.757, "400 K": 0.829, "500 K": 0.871, "600 K": 0.896}, "notes_on_the_results": {"cautions": ["In this cell, some interpolated modes away from Γ are imaginary, and are left out."]}}, "dielectric_response": {"method": "Perturbation theory in r²SCAN+rVV10 by our DFT code, on a shifted 2×2×2 mesh, with the ions' part from the harmonic modes at Γ. One soft mode can dominate that part in a cell.", "known_error": "These weren't themselves checked against measurements. In 356 oxide cells both constants were a median 2% above those of a method in VASP, whose static constant erred by about 25% against measured oxides. That one was 1.6 to 1.8 times too high for five of nine films with much La or Zr, and only 0.4 to 0.6 of the four highest measured constants, those of Nb₂O₅, SrTa₂O₆, LaLuO₃ and a bismuth borate.", "electronic_dielectric_constant": 5.39, "static_dielectric_constant": 28.3, "mean_born_charges_e": {"Hf": 4.82, "N": -3.12, "O": -2.61, "Si": 3.55, "Zr": 4.98}}, "run_times": ["r²SCAN+rVV10 relaxation, perturbation theory with a field and Allen–Feldman sums in our DFT code (98 atoms): 843 s on 16 vCPUs (AMD EPYC)."]}